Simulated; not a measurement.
{"formula": "LaPd2O4", "space_group": "I4_1/a", "property": "orbital make-up of the electronic states", "method": {"name": "r²SCAN, with Löwdin's projections of the states", "program": "our DFT code", "known_error": "In our tests on 61 crystals, our DFT code and VASP agreed within 0.05 eV on a centre and 1 point on a share nine times in ten, but another choice of orbitals often changes a share by 10 to 60% of itself, and typically moves a centre by 0.1 eV, or by 0.3 for an early metal's d and 0.7 for a metal's p."}, "notes": ["Our DFT code projects the states on free atoms' orbitals, made orthogonal by Löwdin's method, and our own script averages over energy, so counts and shares are approximate.", "A shell's centre is the mean energy of the middle 80% of its filled states, over all its element's atoms, and its marks are the means around their 10% and 90% points. Its count includes its share of the bonds, so a formally empty shell has one too.", "What a shell has below the lowest energy that is counted, as in the 2s bands of N, O and F, is left out, so its count can be short.", "Energies are from the Fermi level, and states are counted down to −12 eV. A shell may have gaps between its marks, so its centre is a mean and needn't be a level. Weight in a distant band can pull a mark far out, and the centre too.", "Densities of states are of both spins, and are converged to about 5%, except beside narrow peaks and in dips. Those at the Fermi level are averaged over about 0.1 eV, so beside a steep edge they take in its tail.", "The rest of the states lies in shells that aren't named, such as most elements' outer s, or in no orbital, as between the atoms. Most metals' empty p shells aren't projected on, so their neighbours' counts and shares take in part of that weight.", "The d shell of La is wide enough to take in part of the neighbours' states, so its weight in the filled states and at the Fermi level can be too high.", "The f shell of La is empty in the free atom, so its count is mixed in from other states, and its weight in the filled states and at the Fermi level depends much on the projection.", "The remaining notes are on the crystal's structure and ground state.", "Without a U, r²SCAN can turn an insulating oxide or halide with moments into a metal.", "r²SCAN can give a metal moments that are too large, or that the real one lacks, and can choose the wrong order."], "caution": "The crystal's structure or ground state is in some doubt; see the notes after the results.", "structure": {"origin_choice": 2, "cell": {"a": 5.942, "c": 10.296}, "sites": [["La", "4a", 0, 0.25, 0.125], ["Pd", "8d", 0, 0, 0.5], ["O", "16f", 0.1496, 0.0432, 0.3265]], "relaxed_in": "r²SCAN", "starting_structure": "a calculated one from the Materials Project"}, "values": {"filled_shells": {"La 5d": {"electrons_per_atom": 1.1, "centre_eV": -3.66, "lower_mark_eV": -5.8, "upper_mark_eV": -1.0}, "La 4f": {"electrons_per_atom": 0.2, "centre_eV": -2.44, "lower_mark_eV": -4.9, "upper_mark_eV": -0.5}, "Pd 4d": {"electrons_per_atom": 8.4, "centre_eV": -2.78, "lower_mark_eV": -5.6, "upper_mark_eV": -0.7}, "O 2p": {"electrons_per_atom": 4.8, "centre_eV": -3.35, "lower_mark_eV": -5.7, "upper_mark_eV": -0.8}}, "states_at_the_fermi_level_per_eV_per_atom": 0.54, "mean_states_per_eV_per_atom_in_ranges_from_the_fermi_level": {"−1.5 to 0 eV": 0.99, "−0.3 to 0 eV": 0.61, "0 to 0.3 eV": 0.37, "0 to 1.5 eV": 0.093}, "shares_at_the_fermi_level_percent": {"Pd 4d": 55, "O 2p": 37, "La 5d": 1, "La 4f": 1, "the rest": 6}, "states_at_the_fermi_level_per_eV_per_atom_of_its_element": {"La 5d": 0.055, "La 4f": 0.032, "Pd 4d": 1.04, "O 2p": 0.35}}, "ground_state": {"method": "r²SCAN", "program": "our DFT code", "energy_above_hull_meV_per_atom": 0, "magnetic_order": "ferromagnetic", "kind_of_order_is_decided_in_this_method": false}, "notes_on_the_results": {"notes": ["Within 1.5 eV of the Fermi level the density of states, per eV and atom and averaged over about 0.1 eV, is highest (1.53) at −1.20 eV. It stays above half of that from −1.93 to −0.78 eV. Within 1.5 eV of the Fermi level it is lowest (0.000) at +1.15 eV.", "The remaining notes are on the crystal's structure and ground state.", "The magnetic order is undecided, since the lowest states are too close to rank with confidence."]}, "run_times": {"this_property": ["Our DFT code, r²SCAN single point with density of states (14 atoms, 7×7×7 k-mesh, 13×13×13 k-mesh for the density of states, spin-polarised): 42 s on 16 vCPUs (AMD EPYC)."]}}